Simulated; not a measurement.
{"formula": "Rb2PbHfTe4", "space_group": "P2/m", "property": "spin–orbit splittings at the band edges", "method": {"name": "r²SCAN with spin–orbit coupling", "program": "dft", "known_error": "In our tests on 11 semiconductors with no atom heavier than tellurium, r²SCAN's split-off energies were typically 5% under the measured ones (in Carrier and Wei, arXiv:cond-mat/0403409), while its gaps are usually too narrow, and its spin splittings have had only one test against measurement (Sakano et al., arXiv:1205.3005)."}, "notes": ["The bands, and so the gap, were made self-consistent with spin–orbit coupling, with no atom moved.", "The crystal has an inversion, which with time reversal keeps every level twofold, so no band's spins are split.", "Coordinates of k are in the reciprocal axes of the conventional cell.", "The remaining notes are on the crystal's structure and ground state.", "Without spin–orbit coupling, the gap in r²SCAN+rVV10 of a compound of Pb, Bi or Po can be far wider than the real one, as it is in PbTe and Bi₂Te₃.", "With spin–orbit coupling a gap in r²SCAN+rVV10 is usually too narrow, so it needn't be nearer the real one than the gap without."], "structure": {"cell": {"a": 7.924, "b": 4.388, "c": 8.679, "beta": 105.94}, "sites": [["Rb", "1a", 0, 0, 0], ["Rb", "1e", 0.5, 0.5, 0], ["Pb", "1f", 0, 0.5, 0.5], ["Hf", "1g", 0.5, 0, 0.5], ["Te", "2m", 0.2636, 0, 0.7005], ["Te", "2n", 0.2918, 0.5, 0.3085]], "relaxed_in": "r²SCAN+rVV10", "starting_structure": "a calculated one from the Alexandria database"}, "values": {"r²SCAN_gap_without_the_coupling_eV": 0.6, "r²SCAN_gap_with_the_coupling_eV": 0.47, "valence_top_at": "zone-boundary point k = (0.5, 0, 0)", "conduction_bottom_at": "zone-boundary point k = (0.5, 0, −0.5)", "valence_spin_splitting_meV": 0, "valence_spin_splitting_coefficient_α_eV_Å": 0, "conduction_spin_splitting_meV": 0, "conduction_spin_splitting_coefficient_α_eV_Å": 0}, "ground_state": {"method": "r²SCAN+rVV10", "program": "dft", "energy_above_hull_meV_per_atom": 14, "magnetic_order": "none"}, "notes_on_the_results": {"notes": ["Without the coupling, the valence edge at the zone-boundary point k = (0.5, 0, 0) has three levels within 922 meV. With it, the second pair of levels there lies 403 meV lower than the first, and the third 1.21 eV lower. The closest fit to one threefold level has a split-off energy of 694 meV. That doesn't count as a value, since levels so far apart may be unrelated, and fit by chance.", "Without the coupling, the conduction edge isn't a threefold level that lies clear of the other bands, so it gets no split-off energy."]}, "run_times": {"this_property": ["r²SCAN single point, 2 runs (8 atoms): 16 s (36 k-points) and 39 s (140 k-points) on 4 vCPUs (Intel Xeon).", "r²SCAN single point with band energies (8 atoms, 80 k-points, bands at 139 k-points): 24 s on 16 vCPUs (Intel Xeon).", "r²SCAN single point with band energies, 3 runs (8 atoms, 80 k-points): from 10 s (bands at 10 k-points) to 31 s (bands at 26 k-points) on 4 vCPUs (Intel Xeon), summing to 64 s.", "r²SCAN+SOC single point with band energies (8 atoms, 48 k-points, with a search for the band edges over many further k-points): 18 s on 16 vCPUs (Intel Xeon).", "Together these used 19 vCPU-minutes."]}}